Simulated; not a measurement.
{"formula": "Ca3Zr2TaN6", "space_group": "C2/m", "property": "electric field gradients and quadrupole couplings", "method": {"name": "r²SCAN", "program": "dft", "known_error": "In our tests on 74 crystals, 83 quadrupole couplings of various elements lay typically 10% from the measured ones, and within 25% four times in five, though small ones can be far off."}, "notes": ["The gradients are for atoms at rest. Vzz is the tensor's principal value of largest size. A coupling is the size of eQVzz/h, for the isotope's tabulated quadrupole moment Q (Stone, IAEA, INDC(NDS)-0833, 2021). A site's number counts its element's sites in the structure's order.", "Spin–orbit coupling is left out, which can move the gradients at and beside Ta. In our tests it moved some heavy elements' by next to nothing, and Bi's in Bi₂Se₃ by over half."], "caution": "Some of these results are doubtful; see the notes after them.", "values": {"sites": {"Ca1": {"Vzz_1e21_V_per_m2": -2.74, "asymmetry": 0.53, "isotope": "43Ca", "quadrupole_coupling_size_MHz": 2.7, "highest_NQR_line_MHz": 0.563}, "Ca2": {"Vzz_1e21_V_per_m2": -2.49, "asymmetry": 0.15, "isotope": "43Ca", "quadrupole_coupling_size_MHz": 2.46, "highest_NQR_line_MHz": 0.526}, "Zr": {"Vzz_1e21_V_per_m2": 2.42, "asymmetry": 0.05, "isotope": "91Zr", "quadrupole_coupling_size_MHz": 10.3, "highest_NQR_line_MHz": 3.09}, "Ta": {"Vzz_1e21_V_per_m2": 1.46, "asymmetry": 0.24, "isotope": "181Ta", "quadrupole_coupling_size_MHz": 112, "highest_NQR_line_MHz": 23.8}, "N1": {"Vzz_1e21_V_per_m2": 0.47, "asymmetry": 0.3, "Vzz_axis": "towards a neighbouring Ta", "isotope": "14N", "quadrupole_coupling_size_MHz": 0.232, "highest_NQR_line_MHz": 0.191}, "N2": {"Vzz_1e21_V_per_m2": 0.45, "asymmetry": 0.17, "Vzz_axis": "towards a neighbouring Ta", "isotope": "14N", "quadrupole_coupling_size_MHz": 0.22, "highest_NQR_line_MHz": 0.174}}}, "structure": {"cell": {"a": 5.644, "b": 9.773, "c": 5.879, "beta": 108.7}, "sites": [["Ca", "2a", 0, 0, 0], ["Ca", "4g", 0, 0.3331, 0], ["Zr", "4h", 0, 0.1666, 0.5], ["Ta", "2d", 0, 0.5, 0.5], ["N", "4i", 0.2495, 0, 0.7129], ["N", "8j", 0.2317, 0.3393, 0.7131]], "relaxed_in": "r²SCAN", "starting_structure": "a calculated one from the Alexandria database"}, "ground_state": {"method": "r²SCAN", "program": "dft", "energy_above_hull_meV_per_atom": 0, "magnetic_order": "none"}, "notes_on_the_results": {"notes": ["By Löwdin's projections, N1's p orbital along the axis of Vzz holds 1.43 electrons, and the two across it 1.43 each on average; N2's p orbital along the axis of Vzz holds 1.43 electrons, and the two across it 1.43 each on average. These counts move charge from anions to cations, so they compare only between sites with like neighbours, and to about 0.03 electron. In our tests an imbalance of under 0.2 electron followed the gradient poorly.", "At Ca1, Ca2, Zr and Ta, a coarser mesh of k-points may change the gradient by up to a quarter, or by 0.04 × 10²¹ V/m² where it is small.", "The remaining notes are on the crystal's structure and ground state.", "The ground state's Fermi level lies about 1.1 eV above a gap of about 0.7 eV, with 1 electron between them for every 12 atoms."]}, "run_times": {"this_property": ["r²SCAN single point with electric field gradients, 2 runs (12 atoms): 10 s (576 k-points) and 19 s (11×11×11 k-mesh) on 16 vCPUs (AMD EPYC).", "r²SCAN single point (12 atoms, 576 k-points): 13 s on 16 vCPUs (AMD EPYC).", "Together these used 11 vCPU-minutes."]}}